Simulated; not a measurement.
{"formula": "Ni3Au4", "space_group": "I4/mmm", "property": "relaxed structure and formation energy", "method": {"name": "r²SCAN", "program": "our DFT code", "known_error": "On magnetic metals in our tests, it missed measured formation enthalpies by 0.08 eV per atom and volumes by 2% on average. Its competing phases and elements may have used any of our builds. Put on one zero, their energies agreed within 0.13 meV per atom in nine of ten, but about one magnetic run in fifty ended in another state."}, "notes": ["A learned potential took the relaxation's first steps, and DFT finished it. No distortion of lower symmetry was looked for, except any that an order of spins or orbitals brings, so the crystal may be unstable against one.", "The values with spin–orbit coupling rest on a further run, with no atom moved and the spins started along c. All the others leave it out. In our tests on six compounds, our DFT code and VASP differed by 0.01 eV per atom on average in the coupling's effect on the formation energy.", "The hull is built from a list of measured and predicted phases of these elements, in the same method. Most of those were relaxed by a learned potential and then loosely by DFT, which in a few left the potential's cell as it was.", "In our tests the cohesive energies of 22 transition metals missed by 0.4 eV per atom on average, and a compound carries its elements' errors in proportion.", "The states at the Fermi level are averaged over about 0.1 eV.", "A label such as Ni1 counts that element's sites, in the structure's order.", "The formation energy is relative to ferromagnetic fcc Ni and fcc Au.", "Our list of phases has no other structure of this formula, so none was compared.", "r²SCAN can give a metal moments that are too large, or that the real one lacks, and can choose the wrong order."], "caution": "Some of these results are doubtful; see the notes after them.", "values": {"formation_energy_eV_per_atom": 0.087, "energy_above_hull_meV_per_atom": 87, "cohesive_energy_eV_per_atom": 3.86, "band_gap_eV": 0.0, "states_at_fermi_level_per_eV_per_atom": 0.73, "unenhanced_sommerfeld_coefficient_mJ_per_K2_per_mol_of_atoms": 1.72, "density_g_per_cm3": 15.74, "volume_Å3_per_atom": 14.53, "magnetic_order": "ferromagnetic", "kind_of_order_is_decided_in_this_method": false, "net_moment_μB_per_formula_unit": 1.16, "formation_energy_with_spin_orbit_eV_per_atom": 0.074, "band_gap_with_spin_orbit_eV": 0.0, "states_at_fermi_level_with_spin_orbit_per_eV_per_atom": 0.69, "dimensions_of_bonding": 3, "is_polar": false, "nearest_neighbours_Å": {"Ni–Ni": 2.39, "Ni–Au": 2.64}, "neighbours": {"Ni1": "8 Au at 2.64 Å and 4 Ni at 2.87 Å [cuboctahedron]", "Ni2": "8 Ni (4 at 2.39 and 4 at 2.87 Å) and 5 Au (4 at 2.66 and 1 at 2.97 Å)", "Au1": "5 Ni (4 at 2.66 and 1 at 2.97 Å) and 8 Au (4 at 2.87 and 4 at 2.95 Å)", "Au2": "4 Ni at 2.64 Å and 8 Au (4 at 2.87 and 4 at 2.95 Å)"}, "lowest_mixture_of_other_formulas": [{"formula": "Au", "share_of_atoms": 0.571}, {"formula": "Ni", "share_of_atoms": 0.429}], "energy_above_that_mixture_meV_per_atom": 87}, "structure": {"cell": {"a": 2.875, "c": 24.622}, "sites": [["Ni", "2a", 0, 0, 0], ["Ni", "4e", 0, 0, 0.2755], ["Au", "4e", 0, 0, 0.1549], ["Au", "4e", 0, 0, 0.4318]], "relaxed_in": "r²SCAN", "before_relaxation": {"source": "a calculated one from the Alexandria database", "space_group": "I4/mmm", "cell": {"a": 2.908, "c": 24.9}, "sites": [["Ni", "2a", 0, 0, 0], ["Ni", "4e", 0, 0, 0.2753], ["Au", "4e", 0, 0, 0.1549], ["Au", "4e", 0, 0, 0.4314]]}}, "notes_on_the_results": {"notes": ["The magnetic order is undecided, since the lowest states are too close to rank with confidence."]}, "run_times": {"relaxation_and_ground_state": ["The learned potential PET-OMat, first guess at the structure, which DFT may not use (7 atoms): 13 s on 4 vCPUs (AMD EPYC).", "Our DFT code, r²SCAN single point, 6 runs (spin-polarised): from 39 s (14 atoms, 144 k-points, light settings) to 2.1 min (14 atoms, 196 k-points, light settings) on 4 vCPUs, summing to 8.8 min.", "Our DFT code, r²SCAN relaxation (7 atoms, 400 k-points, spin-polarised, 6 steps): 46 s on 4 vCPUs (Intel Xeon Platinum 8259CL).", "Our DFT code, r²SCAN single point, 11 runs: from 5 s (7 atoms, 288 k-points, light settings) to 3.0 min (14 atoms, 196 k-points, spin-polarised, light settings) on 4 vCPUs, summing to 11 min.", "Our DFT code, r²SCAN single point with band energies (7 atoms, 900 k-points, bands at 198 k-points, spin-polarised): 34 s on 4 vCPUs (AMD EPYC 9R45).", "Our DFT code, r²SCAN single point with density of states (7 atoms, 200 k-points, 1,600-point k-mesh for the density of states, spin-polarised): 15 s on 4 vCPUs (Intel Xeon 6975P-C).", "Our DFT code, r²SCAN+SOC single point with density of states (7 atoms, 200 k-points, 1,600-point k-mesh for the density of states): 4.1 min on 4 vCPUs (AMD EPYC).", "Together these used 1.7 vCPU-hours."]}}